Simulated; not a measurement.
{"material": "amorphous AlScO₃ on 4H-SiC", "family": "amorphous insulators on GaN and silicon carbide", "design": {"channel": "4H-SiC", "host": "Al", "guest": "Sc", "share": 0.5, "nitrogen": 0}, "what": "one cell of amorphous AlScO₃", "formula": "Al23Sc23O69", "method": "Quenched from the melt with the learned potential PET-MAD, which also gave the vibrations, and relaxed with its cell in r²SCAN (our DFT code). The gap with vibrations is from one snapshot, so its difference from the gap at rest is noisy. A gap is at Γ. It passes over one filled level for every 20 anions, and up to as many empty ones that are spread over fewer than ten atoms. Our DFT code is version 0.2.0, and VASP is version 6.6.1, in our patched build r10. PET-MAD gives forces in two ways, as the gradient of its energy and by a quicker direct prediction, which needn't agree with it. This cell was quenched with the gradient, and the glasses in the method's own check against measurements with the direct forces. The optical permittivity is from r²SCAN in VASP.", "check_against_measurements": {"summary": "Barriers for holes were compared with 18 photoemission values from three groups, mostly of simple oxides on GaN. A change of insulator within one group's values was 0.63 eV off, against 1.03 eV for predicting no change, but among the metal oxides alone it was hardly better than predicting no change. Barriers for electrons failed the same check (1.6 eV off, no better than no change), and oxynitrides, the interface's own dipole and the other properties are unchecked.", "properties": {"barrier for holes": {"bar": "missed, with an error in a change of 0.63 eV, where 0.5 was allowed and predicting no change gives 1.03", "least_change_taken_as_resolved": "0.65 eV"}}, "failed": {"barrier for electrons": "an error in a change of 1.63 eV, against a bar of 0.50 and 1.60 for predicting no change"}}, "known_limit": "Against 12 measured cases on GaN and SiC, ten of this method's conduction edges were within about 0.8 eV, as often high as low. MgO's was about 3 eV too low, and that of an oxide of Al and Ti 1.5 eV too high. So a change in the barrier for electrons between insulators was no better than predicting none.", "caveats": ["By our own rule, a cell is partly crystallised if its cations' strongest Bragg peak is over half a perfect crystal's. Glassy ones have 0.15 to 0.4 of it, and some lie between.", "The hybrid's gaps of these glasses can miss those of real films by about 2 eV either way. Silica's is 9.9 eV against a measured 8.9 (Afanas'ev and Stesmans, 2000), and MgO's barriers on GaN are 2.3 eV for holes and 0.1 for electrons, against a measured 1.2 and 2.8 (Supardan and colleagues, 2019)."], "quench_ps": 13.8, "partly_crystallised": false, "density_g_cm3": 3.217, "optical_permittivity_zz": 3.319, "gap_ev": {"r2scan": 4.605, "hse06": 5.734, "dielectric_dependent_pbe0": 6.983, "dielectric_dependent_pbe0_with_vibrations": 6.804}, "cations": {"Al": {"anions_around": 4.391, "median_bond_angstrom": 1.79}, "Sc": {"anions_around": 5.652, "median_bond_angstrom": 2.091}}, "largest_force_left_ev_angstrom": 0.015, "structure_from_learned_potential": {"lattice_angstrom": [[11.244, 0.0, 0.0], [0.0, 11.244, 0.0], [0.0, 0.0, 11.244]], "sites_fractional": [["O", 0.4013, 0.0501, 0.5876], ["Al", 0.8962, 0.9042, 0.7954], ["O", 0.5154, 0.9286, 0.7859], ["O", 0.6001, 0.7011, 0.0593], ["Al", 0.2109, 0.5538, 0.899], ["O", 0.1952, 0.1178, 0.9507], ["Sc", 0.5038, 0.8677, 0.0926], ["Sc", 0.8992, 0.1825, 0.9188], ["Sc", 0.8861, 0.1896, 0.2511], ["O", 0.2829, 0.5438, 0.5099], ["O", 0.1199, 0.0236, 0.6016], ["Al", 0.7259, 0.4165, 0.3908], ["O", 0.3739, 0.8158, 0.4242], ["Sc", 0.0819, 0.0211, 0.0634], ["O", 0.0852, 0.9517, 0.2353], ["Sc", 0.4074, 0.0694, 0.7559], ["Al", 0.4423, 0.39, 0.0263], ["Sc", 0.4427, 0.9832, 0.4253], ["O", 0.8742, 0.4417, 0.4527], ["Sc", 0.5456, 0.3186, 0.5541], ["O", 0.3755, 0.7394, 0.145], ["O", 0.4368, 0.6167, 0.3401], ["O", 0.8925, 0.7666, 0.8804], ["O", 0.6074, 0.6896, 0.8092], ["O", 0.6421, 0.9656, 0.4497], ["Sc", 0.6409, 0.5862, 0.6635], ["O", 0.3638, 0.3133, 0.5518], ["O", 0.3668, 0.9657, 0.0314], ["Sc", 0.7181, 0.7716, 0.9303], ["O", 0.9223, 0.7883, 0.1396], ["O", 0.8348, 0.577, 0.0362], ["Sc", 0.7934, 0.6624, 0.1971], ["O", 0.0938, 0.5703, 0.0047], ["O", 0.7569, 0.483, 0.756], ["O", 0.9288, 0.8771, 0.4468], ["O", 0.1954, 0.4199, 0.8089], ["O", 0.6953, 0.5322, 0.2855], ["Al", 0.2501, 0.3945, 0.4647], ["Sc", 0.3568, 0.1393, 0.0462], ["O", 0.0981, 0.6948, 0.5507], ["O", 0.7301, 0.1608, 0.8181], ["Al", 0.9652, 0.6734, 0.6346], ["Al", 0.3384, 0.7325, 0.2939], ["O", 0.8558, 0.3506, 0.9597], ["Al", 0.1606, 0.0689, 0.2989], ["Al", 0.6729, 0.9342, 0.294], ["Sc", 0.9758, 0.445, 0.0525], ["O", 0.2767, 0.059, 0.3961], ["O", 0.7483, 0.2695, 0.3421], ["O", 0.2166, 0.1398, 0.1697], ["O", 0.4882, 0.5044, 0.1281], ["Al", 0.7941, 0.1642, 0.662], ["O", 0.684, 0.4383, 0.5446], ["O", 0.9383, 0.6259, 0.3007], ["Sc", 0.0556, 0.3577, 0.6893], ["Al", 0.8357, 0.4407, 0.6146], ["O", 0.1818, 0.7127, 0.3172], ["O", 0.7312, 0.7914, 0.3078], ["O", 0.1215, 0.4725, 0.3744], ["O", 0.1409, 0.8574, 0.0071], ["Al", 0.1872, 0.2799, 0.9117], ["Al", 0.97, 0.4802, 0.3413], ["O", 0.8801, 0.0333, 0.6542], ["Al", 0.4456, 0.2764, 0.2987], ["Al", 0.4459, 0.6387, 0.0416], ["O", 0.6818, 0.1846, 0.5575], ["O", 0.2959, 0.3247, 0.3275], ["O", 0.6523, 0.925, 0.0088], ["O", 0.1441, 0.3087, 0.5494], ["Sc", 0.2513, 0.1499, 0.5507], ["O", 0.3586, 0.5282, 0.957], ["Sc", 0.7379, 0.8006, 0.4889], ["O", 0.9623, 0.3788, 0.2198], ["Sc", 0.3663, 0.3702, 0.73], ["Al", 0.9846, 0.9502, 0.5712], ["O", 0.9382, 0.1383, 0.085], ["Sc", 0.146, 0.3041, 0.2236], ["O", 0.8832, 0.2935, 0.6576], ["O", 0.5075, 0.2519, 0.7256], ["O", 0.4832, 0.4892, 0.6589], ["Al", 0.2831, 0.8644, 0.9445], ["O", 0.7628, 0.0604, 0.2855], ["Al", 0.6308, 0.9996, 0.8718], ["Al", 0.4774, 0.7774, 0.7868], ["O", 0.8151, 0.6775, 0.5958], ["Al", 0.1639, 0.6134, 0.4364], ["O", 0.0478, 0.2379, 0.8298], ["Al", 0.5373, 0.5217, 0.2745], ["O", 0.3496, 0.2936, 0.9328], ["O", 0.7428, 0.9133, 0.8051], ["O", 0.1294, 0.3418, 0.0478], ["O", 0.5249, 0.9412, 0.2474], ["Sc", 0.1282, 0.0665, 0.7846], ["O", 0.258, 0.9318, 0.7992], ["O", 0.0507, 0.1811, 0.325], ["Sc", 0.0139, 0.731, 0.999], ["O", 0.5361, 0.3907, 0.3645], ["O", 0.4034, 0.7597, 0.9265], ["O", 0.4447, 0.27, 0.1417], ["O", 0.9942, 0.833, 0.6865], ["Sc", 0.01, 0.8021, 0.2982], ["O", 0.3748, 0.7432, 0.674], ["O", 0.9748, 0.5159, 0.6633], ["Al", 0.6742, 0.135, 0.4057], ["O", 0.5167, 0.1621, 0.3806], ["O", 0.2615, 0.1847, 0.7358], ["Al", 0.5927, 0.2417, 0.8547], ["O", 0.1756, 0.6842, 0.8192], ["O", 0.5939, 0.708, 0.5401], ["O", 0.5827, 0.3715, 0.941], ["Sc", 0.7348, 0.4731, 0.9259], ["O", 0.5238, 0.116, 0.9151], ["Sc", 0.2036, 0.7876, 0.6877], ["Sc", 0.4263, 0.6626, 0.5197], ["O", 0.9786, 0.011, 0.8819]]}, "structure_after_r2scan": {"lattice_angstrom": [[11.132, -0.085, 0.03], [-0.085, 11.218, -0.101], [0.03, -0.101, 11.402]], "sites_fractional": [["O", 0.4007, 0.0511, 0.5839], ["Al", 0.897, 0.9009, 0.7967], ["O", 0.5165, 0.9301, 0.7811], ["O", 0.6016, 0.7052, 0.058], ["Al", 0.213, 0.5559, 0.9006], ["O", 0.1946, 0.1204, 0.95], ["Sc", 0.5013, 0.8722, 0.0911], ["Sc", 0.8984, 0.1792, 0.9203], ["Sc", 0.8856, 0.1903, 0.25], ["O", 0.2872, 0.5446, 0.5067], ["O", 0.1215, 0.0218, 0.6047], ["Al", 0.7212, 0.4173, 0.3914], ["O", 0.3727, 0.8185, 0.4207], ["Sc", 0.0826, 0.0219, 0.0643], ["O", 0.0867, 0.9501, 0.2331], ["Sc", 0.4087, 0.0686, 0.7504], ["Al", 0.444, 0.3923, 0.0268], ["Sc", 0.4425, 0.9866, 0.4227], ["O", 0.8723, 0.4452, 0.4527], ["Sc", 0.5442, 0.3172, 0.5597], ["O", 0.3738, 0.7401, 0.1436], ["O", 0.4392, 0.6205, 0.3359], ["O", 0.8909, 0.7662, 0.8815], ["O", 0.6053, 0.6917, 0.808], ["O", 0.6404, 0.9646, 0.4499], ["Sc", 0.6382, 0.5843, 0.6656], ["O", 0.3631, 0.3119, 0.5524], ["O", 0.3615, 0.9671, 0.0344], ["Sc", 0.7151, 0.7758, 0.9292], ["O", 0.921, 0.7878, 0.141], ["O", 0.8383, 0.5754, 0.0369], ["Sc", 0.7931, 0.6618, 0.1956], ["O", 0.0943, 0.5704, 0.0042], ["O", 0.757, 0.4835, 0.7547], ["O", 0.9316, 0.8718, 0.4499], ["O", 0.1947, 0.4198, 0.813], ["O", 0.6976, 0.5315, 0.2857], ["Al", 0.25, 0.3934, 0.4672], ["Sc", 0.357, 0.1419, 0.0423], ["O", 0.1017, 0.6937, 0.5524], ["O", 0.7276, 0.1591, 0.8164], ["Al", 0.9659, 0.6725, 0.6328], ["Al", 0.3389, 0.7327, 0.2908], ["O", 0.859, 0.3499, 0.958], ["Al", 0.1609, 0.0703, 0.2964], ["Al", 0.6738, 0.9306, 0.2978], ["Sc", 0.9767, 0.4443, 0.0568], ["O", 0.2751, 0.0614, 0.3945], ["O", 0.748, 0.2698, 0.3435], ["O", 0.2155, 0.1403, 0.1682], ["O", 0.4916, 0.5079, 0.1273], ["Al", 0.7928, 0.162, 0.6607], ["O", 0.6821, 0.4381, 0.545], ["O", 0.9405, 0.6233, 0.2954], ["Sc", 0.0532, 0.3581, 0.6926], ["Al", 0.8353, 0.4409, 0.6125], ["O", 0.1821, 0.7096, 0.3185], ["O", 0.7326, 0.7891, 0.3114], ["O", 0.1204, 0.4701, 0.3773], ["O", 0.1369, 0.8584, 0.0039], ["Al", 0.1854, 0.2822, 0.9147], ["Al", 0.9684, 0.4794, 0.3411], ["O", 0.8791, 0.0321, 0.6528], ["Al", 0.4462, 0.2765, 0.2984], ["Al", 0.4476, 0.6407, 0.0423], ["O", 0.6809, 0.1828, 0.5569], ["O", 0.2959, 0.3229, 0.3309], ["O", 0.6483, 0.9302, 0.0041], ["O", 0.1431, 0.3092, 0.5537], ["Sc", 0.2492, 0.1494, 0.5502], ["O", 0.36, 0.5301, 0.9594], ["Sc", 0.7395, 0.7994, 0.4903], ["O", 0.9615, 0.376, 0.2209], ["Sc", 0.3633, 0.3639, 0.7335], ["Al", 0.985, 0.9476, 0.5736], ["O", 0.9379, 0.1382, 0.0846], ["Sc", 0.1472, 0.305, 0.2244], ["O", 0.8809, 0.294, 0.6565], ["O", 0.5069, 0.2469, 0.7264], ["O", 0.4856, 0.4786, 0.6692], ["Al", 0.2808, 0.8653, 0.9424], ["O", 0.7646, 0.0581, 0.2883], ["Al", 0.6309, 0.0024, 0.8689], ["Al", 0.4761, 0.7787, 0.7866], ["O", 0.8153, 0.6768, 0.5954], ["Al", 0.1658, 0.6123, 0.4369], ["O", 0.047, 0.2373, 0.8306], ["Al", 0.5383, 0.5222, 0.2731], ["O", 0.3501, 0.2962, 0.9326], ["O", 0.7435, 0.9129, 0.8058], ["O", 0.1301, 0.3421, 0.0508], ["O", 0.5268, 0.9389, 0.2475], ["Sc", 0.1286, 0.067, 0.7853], ["O", 0.2586, 0.9328, 0.7999], ["O", 0.0505, 0.181, 0.3235], ["Sc", 0.0102, 0.728, 0.9996], ["O", 0.5371, 0.3932, 0.3633], ["O", 0.4043, 0.7638, 0.9265], ["O", 0.4434, 0.2737, 0.142], ["O", 0.9946, 0.8319, 0.6878], ["Sc", 0.0109, 0.8008, 0.2977], ["O", 0.3762, 0.744, 0.672], ["O", 0.9758, 0.5168, 0.6635], ["Al", 0.6751, 0.1356, 0.4056], ["O", 0.5171, 0.1623, 0.377], ["O", 0.2631, 0.1848, 0.735], ["Al", 0.5905, 0.2413, 0.8549], ["O", 0.1799, 0.6853, 0.8222], ["O", 0.5954, 0.7037, 0.54], ["O", 0.5853, 0.3712, 0.9416], ["Sc", 0.7401, 0.4719, 0.9233], ["O", 0.5201, 0.1164, 0.9148], ["Sc", 0.2042, 0.7862, 0.6906], ["Sc", 0.4262, 0.672, 0.5127], ["O", 0.9782, 0.0111, 0.8806]]}, "run_times": ["r²SCAN and HSE06 on the channel's crystal in our DFT code (8 atoms): 8 s on 16 vCPUs (Intel Xeon).", "melt and quench of the insulator on the channel with PET-MAD, 10 runs (285 atoms): 828 to 1,966 s each on 16 vCPUs (AMD EPYC, Intel Xeon).", "r²SCAN relaxation of the stack in our DFT code, 10 runs (381 atoms): 165 to 398 s each on 16 vCPUs (AMD EPYC).", "melt, quench and vibrations of the glass with PET-MAD, on its energy's gradient, 6 runs (115 atoms): 4,262 to 4,514 s each on 4 vCPUs (AMD EPYC).", "r²SCAN relaxation of the glass in our DFT code, 6 runs (115 atoms): 136 to 219 s each on 16 vCPUs (AMD EPYC, Intel Xeon).", "levels of the glass in our DFT code, once with HSE06 and twice with dielectric-dependent PBE0, 6 runs (115 atoms): 196 to 731 s each on 16 vCPUs (AMD EPYC, Intel Xeon)."]}